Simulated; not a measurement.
{"fragment": "PH", "formula": "PH", "face": "tetragonal MoSi₂(112)", "about": "Part of a network of reactions for the thermal atomic layer deposition of MoSi2 on itself. The slab was cut from the crystal at rev-vdW-DF2's lattice (a = 3.215, c = 7.867 Å), and is 8.3 Å thick, with its lowest 57% of atoms held and Si outermost. In rev-vdW-DF2 it had the lowest surface energy of 19 endings of 9 low-index faces that aren't polar, each in its smallest cell, at chemical potentials midway between those of the film's equilibria with its two neighbouring solids. In rev-vdW-DF2's tests of this slab with Cl, CO and an adatom, a finer k-mesh than the energies' moved an energy of adsorption by up to 0.02 eV (1.8%), a wider cell (where the site was the same) by 0.03 eV (2.3%), and more held layers by 0.09 eV (7.4%), where the percentages are of those energies' mean size. Its outer atoms shift off their symmetric places, in patterns that lie within 0.02 eV a cell of one another. The film is taken to be this form of the crystal, though it may grow in another, or be amorphous.", "method": "Plane-wave PAW DFT. rev-vdW-DF2 made the structures and vibrations, from starts that learned potentials proposed, and r²SCAN+rVV10, optB88-vdW and RPBE are single points on those structures. optB88-vdW is close kin to rev-vdW-DF2, so their agreement shows little, and RPBE has no dispersion, so it binds large fragments too weakly. A star marks what is adsorbed. Each fragment is alone in its cell on a clean face, where a film that grows is crowded and rough. Energies are electronic, with no zero-point energy unless they say so. The slab is Mo24Si60, with its lowest 48 atoms held, in a cell of 1.24 nm² by 22.5 Å, with a dipole correction. Its k-mesh is 2×2 shifted for structures and 3×3 for energies, which are extrapolated from a Gaussian smearing of 0.2 eV. Each energy had a search for lower electronic states. rev-vdW-DF2's also tested for a magnet, and the other methods have spin only where it found one. Free molecules and solids were relaxed in rev-vdW-DF2 too, in cells and meshes of their own, and each method has one cutoff for them and the slab. Atoms count as bonded within 1.22 times the sum of their covalent radii plus 0.1 Å, and hollows of different stacking aren't told apart. Wavenumbers are with the slab held still, so by the reduced mass the stretch of a bond to one of its atoms is too low, by up to about half where that atom is much the lighter.", "search": "The learned potential PET-MAD relaxed 32 starts, which were made by docking it at random sites. It then tried 16 changes to the lowest. Another learned potential relaxed 48 more starts. DFT relaxed 5 of the proposed structures.", "known_errors": ["Against 9 binding energies of H, O and small molecules on Ru, Rh and Ir, derived from measurements, the mean absolute error was 0.33 eV (29% of the mean size) in rev-vdW-DF2, 0.49 (43%) in r²SCAN+rVV10, 0.33 (29%) in optB88-vdW and 0.29 (25%) in RPBE. In rev-vdW-DF2, all of them were too strong. RPBE's error is mostly that of NH₃ and two alkanes, which it binds too weakly or not at all. In rev-vdW-DF2, 7 differences between them of over 0.2 eV (0.61 on average) were 25% off, and 100% had the right sign. So rev-vdW-DF2 missed our pass mark (0.2 eV and 25%, with differences under 50% off and 85% right in sign). Trends between faces are barely tested. No measured case had a halogen, a precursor or a large ligand, or was on Mo or a compound.", "A random 75 early fragments were searched again, about three times as hard and from another seed. In rev-vdW-DF2 that found a state over 0.1 eV lower (3% of a mean formation energy) in 6 of them, by at most 0.8 eV. The larger ones among them had had about 50 to 65 starts on PET-MAD, where later ones have 112."], "formation_energy_eV": {"reaction": "PH3(g) → PH* + H2(g)", "rev-vdW-DF2": -0.86, "r²SCAN+rVV10": -0.93, "optB88-vdW": -0.84, "RPBE": -0.44, "range": "0.49 eV, 64% of their mean size (0.09 eV without RPBE)", "signs": "agree"}, "in_rev-vdW-DF2": {"bonded": "P to 1 Mo and 1 Si", "bonds_to_the_slab_Å": {"P1–Si(s)": [2.19], "P1–Mo(s)": [2.72]}, "own_bonds_Å": {"P1–H2": 1.44}, "bader_charge_e": -0.66, "bader_charges_e": {"P1": -0.22, "H2": -0.43}, "work_function_eV": {"clean": 4.58, "with_it": 4.69}, "d_band_centre_of_the_bonded_atoms_when_clean_eV": -0.28, "largest_move_of_a_slab_atom_Å": 0.19, "wavenumbers_cm-1": "86 173 332 579 647 2217", "poses_and_their_eV_above_it_on_the_structures_mesh": [["P to 1 Mo and 1 Si", 0.0], ["P to 1 Mo and 1 Si", 0.02], ["P to 1 Mo and 2 Si; H to 1 Mo", 0.08], ["P to 2 Si", 0.18]], "structure_Å": "P1 0.00 0.00 1.51; H2 -1.23 0.73 1.68; Mo(s) 0.47 0.53 -1.12; Si(s) -0.91 -1.36 0.06"}, "run_times": ["a search for a fragment's poses with the learned potential PET-MAD (86 atoms): 175 s on 16 vCPUs (Intel Xeon).", "relaxations with a learned potential, and not DFT (86 atoms): 7 s on one shared H100.", "rev-vdW-DF2 relaxation of a slab, 6 runs (84 to 86 atoms): 23 to 219 s each on 16 vCPUs (AMD EPYC, Intel Xeon).", "rev-vdW-DF2 single point on a slab, with a search for lower electronic states, 4 runs (84 to 86 atoms): 14 to 289 s each on 16 vCPUs (AMD EPYC).", "r²SCAN+rVV10 single point on a slab, with a search for lower electronic states, 2 runs (84 to 86 atoms): 67 to 108 s each on 16 vCPUs (AMD EPYC).", "optB88-vdW single point on a slab, with a search for lower electronic states, 2 runs (84 to 86 atoms): 36 to 77 s each on 16 vCPUs (AMD EPYC, Intel Xeon).", "RPBE single point on a slab, with a search for lower electronic states, 2 runs (84 to 86 atoms): 15 to 31 s each on 16 vCPUs (AMD EPYC).", "rev-vdW-DF2 force constants of an adsorbate by finite differences in the DFT code (86 atoms): 151 s on 16 vCPUs (AMD EPYC)."]}